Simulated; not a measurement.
{"fragment": "AlCl2", "formula": "AlCl2", "face": "Ir(111)", "about": "Part of a network of reactions for the thermal atomic layer deposition of Ir on itself. The slab was cut from the crystal at rev-vdW-DF2's lattice (a = 3.859 Å), and is 11.1 Å thick, with its lowest 67% of atoms held. In rev-vdW-DF2's tests of this slab with Cl, CO and an adatom, a finer k-mesh than the energies' moved an energy of adsorption by up to 0.02 eV (1.0%), a wider cell (where the site was the same) by 0.05 eV (2.3%), and more held layers by 0.06 eV (2.9%), where the percentages are of those energies' mean size.", "method": "Plane-wave PAW DFT. rev-vdW-DF2 made the structures and vibrations, from starts that learned potentials proposed, and r²SCAN+rVV10, optB88-vdW and RPBE are single points on those structures. optB88-vdW is close kin to rev-vdW-DF2, so their agreement shows little, and RPBE has no dispersion, so it binds large fragments too weakly. A star marks what is adsorbed. Each fragment is alone in its cell on a clean face, where a film that grows is crowded and rough. Energies are electronic, with no zero-point energy unless they say so. The slab is Ir96, with its lowest 64 atoms held, in a cell of 1.03 nm² by 27.5 Å, with a dipole correction. Its k-mesh is 2×2 shifted for structures and 3×3 shifted for energies, which are extrapolated from a Gaussian smearing of 0.2 eV. Each energy had a search for lower electronic states. rev-vdW-DF2's also tested for a magnet, and the other methods have spin only where it found one. Free molecules and solids were relaxed in rev-vdW-DF2 too, in cells and meshes of their own, and each method has one cutoff for them and the slab. Atoms count as bonded within 1.22 times the sum of their covalent radii plus 0.1 Å, and hollows of different stacking aren't told apart. Wavenumbers are with the slab held still, so by the reduced mass the stretch of a bond to one of its atoms is too low, by up to about half where that atom is much the lighter.", "search": "The learned potential PET-MAD relaxed 112 starts, which were made by docking it at random sites. It then tried 64 changes to the lowest. Another learned potential relaxed 144 more starts. DFT relaxed 4 of the proposed structures.", "known_errors": ["Against 9 binding energies of H, O and small molecules on Ru, Rh and Ir, derived from measurements, the mean absolute error was 0.33 eV (29% of the mean size) in rev-vdW-DF2, 0.49 (43%) in r²SCAN+rVV10, 0.33 (29%) in optB88-vdW and 0.29 (25%) in RPBE. In rev-vdW-DF2, all of them were too strong. RPBE's error is mostly that of NH₃ and two alkanes, which it binds too weakly or not at all. In rev-vdW-DF2, 7 differences between them of over 0.2 eV (0.61 on average) were 25% off, and 100% had the right sign. So rev-vdW-DF2 missed our pass mark (0.2 eV and 25%, with differences under 50% off and 85% right in sign). Trends between faces are barely tested. No measured case had a halogen, a precursor or a large ligand, or was on Mo or a compound.", "In all 26 whole reactions that were checked against tabulated enthalpies (of metal halides, carbonyls and RuO₄), all four methods put the way from the gaseous precursor to the film too far uphill, by a mean 1.6 to 1.9 eV a molecule (47% to 57% of the mean size). Their spread doesn't show this error, and how it's shared among the steps is unknown.", "A random 75 early fragments were searched again, about three times as hard and from another seed. In rev-vdW-DF2 that found a state over 0.1 eV lower (3% of a mean formation energy) in 6 of them, by at most 0.8 eV. The larger ones among them had had about 50 to 65 starts on PET-MAD, where later ones have 112."], "first_starts_that_became_something_else_on_PET-MAD": {"AlCl* + Cl*": 4}, "formation_energy_eV": {"reaction": "Al(solid) + 2 HCl(g) → AlCl2* + H2(g)", "rev-vdW-DF2": -4.17, "r²SCAN+rVV10": -4.54, "optB88-vdW": -4.36, "RPBE": -3.31, "range": "1.23 eV, 30% of their mean size (0.37 eV without RPBE)", "signs": "agree"}, "in_rev-vdW-DF2": {"bonded": "Al to 3 Ir; Cl to 1 Ir", "bonds_to_the_slab_Å": {"Al1–Ir(s)": [2.49, 2.49, 3.02], "Cl3–Ir(s)": [2.49]}, "own_bonds_Å": {"Al1–Cl2": 2.1, "Al1–Cl3": 2.27}, "bader_charge_e": 0.78, "bader_charges_e": {"Al1": 2.18, "Cl2": -0.79, "Cl3": -0.61}, "work_function_eV": {"clean": 5.75, "with_it": 5.98}, "d_band_centre_of_the_bonded_atoms_when_clean_eV": -2.13, "largest_move_of_a_slab_atom_Å": 0.09, "wavenumbers_cm-1": "47 49 81 90 168 185 219 351 545", "poses_and_their_eV_above_it_on_the_structures_mesh": [["Al to 3 Ir; Cl to 1 Ir", 0.0], ["Al to 3 Ir; Cl to 1 Ir", 0.03]], "structure_Å": "Al1 0.00 0.00 2.08; Cl2 0.00 -1.13 3.85; Cl3 0.00 2.21 2.57; Ir(s) -1.42 -0.15 0.04; Ir(s) 1.42 -0.15 0.04; Ir(s) -0.01 2.27 0.08"}, "run_times": ["a search for a fragment's poses with the learned potential PET-MAD (99 atoms): 816 s on 16 vCPUs (Intel Xeon).", "relaxations with a learned potential, and not DFT (99 atoms): 17 s on one shared H100.", "rev-vdW-DF2 relaxation of a slab, 5 runs (96 to 99 atoms): 58 to 617 s each on 16 vCPUs (AMD EPYC, Intel Xeon).", "rev-vdW-DF2 single point on a slab, with a search for lower electronic states, 3 runs (96 to 99 atoms): 30 to 573 s each on 16 vCPUs (AMD EPYC).", "r²SCAN+rVV10 single point on a slab, with a search for lower electronic states, 2 runs (96 to 99 atoms): 206 to 602 s each on 16 vCPUs (AMD EPYC, Intel Xeon).", "optB88-vdW single point on a slab, with a search for lower electronic states, 2 runs (96 to 99 atoms): 52 to 82 s each on 16 vCPUs (AMD EPYC).", "RPBE single point on a slab, with a search for lower electronic states, 2 runs (96 to 99 atoms): 39 to 57 s each on 16 vCPUs (AMD EPYC).", "rev-vdW-DF2 force constants of an adsorbate by finite differences in the DFT code (99 atoms): 1,304 s on 16 vCPUs (Intel Xeon)."]}